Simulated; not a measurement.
{"formula": "Rb3K2AgBr6", "space_group": "C2/m", "property": "effective masses", "method": {"name": "r²SCAN+rVV10 without spin–orbit coupling or phonons, as the bare bands' conductivity masses, averaged over each edge's carriers at 300 K", "program": "The DFT code and BoltzTraP2 26.3.1", "known_error": "We have no test on bands as narrow as its holes', whose masses depend strongly on the functional, and whose real carriers often hop as small polarons, while in our tests the electrons' masses of 12 semiconductors were 8% off HSE06's."}, "notes": ["A carrier's mass is the harmonic mean over directions.", "The distance to the next band is the least at one k-point, among the states within 0.1 eV of the edge.", "Values are capped at 50 mₑ. A heavier mass is only rough, and the interpolation's noise can make it far too light.", "Coordinates of k are in the reciprocal axes of the conventional cell.", "The remaining notes are on the crystal's structure and ground state.", "r²SCAN+rVV10 puts Cu's and Ag's filled d levels too high, so such a compound's gap is typically 1 to 2 eV too narrow, and can close."], "structure": {"cell": {"a": 7.987, "b": 13.824, "c": 8.039, "beta": 109.45}, "sites": [["Rb", "2a", 0, 0, 0], ["Rb", "4g", 0, 0.3277, 0], ["K", "4h", 0, 0.165, 0.5], ["Ag", "2d", 0, 0.5, 0.5], ["Br", "4i", 0.2659, 0, 0.7268], ["Br", "8j", 0.2286, 0.3446, 0.7216]], "relaxed_in": "r²SCAN+rVV10", "starting_structure": "a calculated one from the Alexandria database"}, "values": {"electron_mass_mₑ": 0.4, "electron_masses_by_direction_mₑ": {"along b": 0.41, "across that direction": 0.4}, "electron_density_of_states_mass_mₑ": 0.39, "effective_density_of_conduction_states_at_300_K_per_cm3": 6.2e+18, "conduction_bottom_at": "Γ", "distance_to_the_next_conduction_band_eV": 2.31, "hole_mass_mₑ": 13, "hole_masses_by_direction_mₑ": {"along [10−1]": 6.1, "along [101]": 20, "along b": "over 50"}, "hole_density_of_states_mass_mₑ": 19, "effective_density_of_valence_states_at_300_K_per_cm3": 2e+21, "valence_top_at": "zone-boundary point k = (0, 0, 0.5)", "distance_to_the_next_valence_band_eV": 0.0}, "ground_state": {"method": "r²SCAN+rVV10", "program": "dft", "energy_above_hull_meV_per_atom": 42, "magnetic_order": "none"}, "notes_on_the_results": {"notes": ["Holes, whose edge lies at the zone-boundary point k = (0, 0, 0.5): 6.12 mₑ along [10−1], 20.4 along [101] and 62 along b, with a harmonic mean of 13.1. Their density-of-states mass, with all bands and valleys, is 18.6 mₑ. At the edge's own wavevector, the next band lies 0.04 eV lower. Among the states within 0.1 eV of the edge, that vertical distance falls to zero."]}, "run_times": {"this_property": ["r²SCAN+rVV10 single point with band energies, 5 runs (12 atoms, 3×3×3 k-mesh): from 13 s (bands at 117 k-points) to 32 s (bands at 320 k-points) on 16 vCPUs (Intel Xeon), summing to 99 s.", "r²SCAN+rVV10 single point with band energies (12 atoms, 3×3×3 k-mesh, bands at 5 k-points): 10 s on 4 vCPUs (Intel Xeon).", "BoltzTraP2, band interpolation and Boltzmann transport (12 atoms, 3 bands, 419 irreducible k-points): 18 s on 4 vCPUs (AMD EPYC).", "Together these used 28 vCPU-minutes."]}}